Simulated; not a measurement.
{"formula": "SrIrO3", "space_group": "C2/c", "property": "surface energy and work function", "of": {"face": "(1 1 0)", "termination": "half a plane of O, with O at 0.48 Å beneath it as cut"}, "method": {"name": "r²SCAN on a slab", "program": "dft"}, "notes": ["Those differ slightly, which adds to the error of any difference between the runs, and can by itself fail a check.", "The cut leaves half of one plane on each side, and a face that ends in a whole plane can have very different values.", "The cut breaks 20.3 Sr–O (2.45 to 3.05 Å) and 10.1 Ir–O (2.02 to 2.06 Å) bonds per nm², for the two new faces together.", "The slab is bare and stoichiometric. A learned potential (PET-OMat) chose its cut and starting positions, from which r²SCAN relaxed it, with its middle held.", "The values leave out spin–orbit coupling.", "The remaining notes are on the crystal's structure and ground state.", "A real form can lie above another if it is made at high pressure or temperature. DFT can also misrank two forms, as r²SCAN puts rutile above anatase, and hcp Co above bcc.", "Without a U, r²SCAN can turn an insulating oxide or halide with moments into a metal.", "r²SCAN can give a metal moments that are too large, or that the real one lacks, and can choose the wrong order."], "caution": "Some of these results are doubtful; see the notes after them.", "structure": {"cell": {"a": 5.612, "b": 9.569, "c": 14.219, "beta": 93.4}, "sites": [["Sr", "4e", 0, 0.0079, 0.25], ["Sr", "8f", 0.0156, 0.3337, 0.6003], ["Ir", "4a", 0, 0, 0], ["Ir", "8f", 0.021, 0.336, 0.1538], ["O", "4e", 0, 0.4953, 0.25], ["O", "8f", 0.0773, 0.1491, 0.094], ["O", "8f", 0.1738, 0.0939, 0.8999], ["O", "8f", 0.1972, 0.403, 0.455], ["O", "8f", 0.231, 0.2644, 0.2646]], "relaxed_in": "r²SCAN", "starting_structure": "a calculated one from the Materials Project", "slab": {"atoms": 90, "thickness_A": 14.5, "surface_cell": {"a": 5.55, "b": 14.22, "gamma": 91.7}}}, "values": {"surface_energy_J_per_m2": null, "work_function_eV": null}, "ground_state": {"method": "r²SCAN", "program": "dft", "energy_above_hull_meV_per_atom": 36, "magnetic_order": "ferromagnetic"}, "notes_on_the_results": {"notes": ["More than 3.5 Å below the face, neighbouring atoms move 0.5 Å against each other as the slab relaxes, so it may no longer be a piece of this crystal. So its figures are unreliable, and none is given as a value.", "The remaining notes are on the crystal's structure and ground state.", "The crystal lies 36 meV per atom above another structure of this formula, one built by analogy with a form of CaIrO₃, in space group Cmcm.", "The ground state leaves out spin–orbit coupling, which is strong on Ir, and can change or remove the moments, and with them the order and any gap.", "A further run with spin–orbit coupling ended with markedly other moments than the ground state's, which may or may not be the coupling's doing."], "on_the_method": {"known_error": "None applies, since it gives no value."}}, "run_times": {"this_property": ["The learned potential PET-OMat, first guess at the structure, which DFT may not use (30 atoms): 12 s on 4 vCPUs (AMD EPYC).", "The learned potential PET-OMat, screening and relaxations of candidate slabs, 4 runs: from 3.0 min (at most 96 atoms, 1 face) to 11 min (at most 96 atoms, 10 faces) on 16 vCPUs (AMD EPYC), summing to 25 min.", "r²SCAN relaxation in a fixed cell, 4 runs (spin-polarised, cell with vacuum): from 2.8 min (60 atoms, 28 k-points, 8 steps) to 28 min (90 atoms, 21 k-points, 18 steps) on 16 vCPUs (AMD EPYC), summing to 48 min.", "r²SCAN single point, 2 runs (90 atoms, 40 k-points, spin-polarised, cell with vacuum): 6.3 to 6.5 min each on 32 vCPUs (AMD EPYC).", "r²SCAN single point, 5 runs (spin-polarised): from 2.5 min (60 atoms, 60 k-points, cell with vacuum) to 5.6 min (90 atoms, 40 k-points, cell with vacuum) on 16 vCPUs (AMD EPYC), summing to 17 min.", "r²SCAN single point (90 atoms, 40 k-points, spin-polarised, cell with vacuum): 25 min on 32 vCPUs (AMD EPYC).", "r²SCAN relaxation in a fixed cell (90 atoms, 21 k-points, spin-polarised, cell with vacuum, 8 steps): 1.8 h on 16 vCPUs (AMD EPYC).", "Together these used 72 vCPU-hours.", "These runs were for 5 cuts of its faces together."]}}